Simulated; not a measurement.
{"formula": "Zr5CuIn4", "space_group": "P4/mmm", "property": "plasma frequency and Fermi velocity", "method": {"name": "r²SCAN", "program": "The DFT code and BoltzTraP2 26.3.1", "known_error": "In our tests on 28 metals, its plasma frequencies missed the measured ones by 13% in the median and were mostly too high, most of all in the magnets Fe and FeSn, at 1.7 and 2.6 times the measured."}, "notes": ["BoltzTraP2 interpolated the bands from 264 irreducible k-points. The sums over the Fermi surface are at 300 K, without spin–orbit coupling. The plasma frequency is Drude's, unscreened. All electrons are taken to have one mean free path λ, which isn't calculated. Correlations that make electrons heavier are left out."], "values": {"plasma_frequency_eV": 3.65, "rms_fermi_velocity_1e5_m_per_s": 4.35, "resistivity_times_mean_free_path_1e-16_ohm_m2": 17.5, "lowest_plasma_frequency_eV": 1.85, "highest_plasma_frequency_eV": 4.27, "resistivity_times_mean_free_path_along_best_axis_1e-16_ohm_m2": 13.2, "resistivity_times_mean_free_path_along_worst_axis_1e-16_ohm_m2": 50.0}, "structure": {"cell": {"a": 3.13, "c": 21.383}, "sites": [["Zr", "1a", 0, 0, 0], ["Zr", "2g", 0, 0, 0.2096], ["Zr", "2g", 0, 0, 0.417], ["Cu", "1d", 0.5, 0.5, 0.5], ["In", "2h", 0.5, 0.5, 0.1046], ["In", "2h", 0.5, 0.5, 0.3128]], "relaxed_in": "r²SCAN", "starting_structure": "a calculated one from the Alexandria database"}, "ground_state": {"method": "r²SCAN", "program": "dft", "energy_above_hull_meV_per_atom": 34, "magnetic_order": "none"}, "notes_on_the_results": {"notes": ["The plasma frequency is 4.27 eV in the ab plane and 1.85 along c, with a root mean square of 3.65. On their own k-mesh, these sums have 0.56 states per eV and atom at the Fermi level.", "The resistivity times λ is 13.2 × 10⁻¹⁶ Ω m² in the ab plane and 50.0 along c, with a harmonic mean of 17.5."]}, "run_times": {"this_property": ["r²SCAN single point with band energies (10 atoms, 242 k-points, bands at 63 k-points): 24 s on 4 vCPUs (AMD EPYC).", "r²SCAN single point with band energies, 4 runs (10 atoms, 242 k-points): from 11 s (bands at 120 k-points) to 20 s (bands at 320 k-points) on 16 vCPUs (AMD EPYC), summing to 60 s.", "BoltzTraP2, band interpolation and Boltzmann transport, 3 runs (10 atoms, 10 bands): from 5 s (63 irreducible k-points) to 6 s (264 irreducible k-points) on 4 vCPUs (AMD EPYC), summing to 16 s.", "Together these used 19 vCPU-minutes."]}}